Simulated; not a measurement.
{"formula": "CdSnAs2", "space_group": "I-42d", "property": "the gap, split-off energies, and Rashba and valley splittings of an insulator", "method": {"name": "a study of the band edges with spin–orbit coupling, starting from the crystal as relaxed in HSE06", "program": "dft", "settings": {"functional": "r2SCAN"}, "run_in": "r²SCAN with spin–orbit coupling", "as_run": ["The DFT code calculated the crystal again in r²SCAN with spin–orbit coupling, self-consistently and with no atom moved."], "in_general": "The DFT code finds the band edges self-consistently with spin–orbit coupling, on the ground state's structure. A Rashba or other linear coefficient is half the slope at which the spins' branches part, from where time reversal joins them. In r²SCAN, split-off energies lie typically 5% under the measurements in Carrier and Wei (arXiv:cond-mat/0403409). One giant Rashba splitting matches Sakano's photoemission (arXiv:1205.3005). The gaps are too narrow. The DFT code gives the levels and spins. Our own scripts take their differences and slopes, and take the crystal field out of a split-off energy by Hopfield's model."}, "notes": ["The DFT code calculated the crystal again in r²SCAN with spin–orbit coupling, self-consistently and with no atom moved."], "values": {"band_gap_with_spin–orbit_coupling_in_r²SCAN_in_eV": 0, "split-off_energy_of_the_valence_edge_in_r²SCAN_in_eV": null, "spin_splitting_at_the_valence_edge_in_r²SCAN_in_meV": null, "linear_coefficient_of_the_valence_edge's_spin_splitting_in_r²SCAN_in_eV_Å": null, "share_of_Rashba's_pattern_in_the_valence_edge's_spins_in_r²SCAN_in_%": null, "share_of_the_valence_edge's_spins_on_one_axis_in_r²SCAN_in_%": null, "overall_share_of_the_valence_edge's_spins_on_one_axis_in_r²SCAN_in_%": null, "split-off_energy_of_the_conduction_edge_in_r²SCAN_in_eV": null, "spin_splitting_at_the_conduction_edge_in_r²SCAN_in_meV": null, "linear_coefficient_of_the_conduction_edge's_spin_splitting_in_r²SCAN_in_eV_Å": null, "share_of_Rashba's_pattern_in_the_conduction_edge's_spins_in_r²SCAN_in_%": null, "share_of_the_conduction_edge's_spins_on_one_axis_in_r²SCAN_in_%": null, "overall_share_of_the_conduction_edge's_spins_on_one_axis_in_r²SCAN_in_%": null, "valley_splitting_of_the_valence_edge_in_r²SCAN_in_meV": null}, "structure": {"cell": {"a": 6.145, "c": 12.025}, "sites": [["Cd", "4a", 0, 0, 0], ["Sn", "4b", 0, 0, 0.5], ["As", "8d", 0.2558, 0.25, 0.125]], "relaxed_in": "HSE06", "starting_structure": "a calculated one from the Materials Project"}, "notes_on_the_results": {"notes": ["Band gap with the coupling: none, or under 0.05 eV, against none without it. So the crystal has no band edges to tell of in this functional."]}, "run_times": {"this_calculation": ["r²SCAN single point (8 atoms, 36 k-points): 10 s on 4 vCPUs (Intel Xeon).", "r²SCAN+SOC single point with band energies (8 atoms, 147 k-points, with a search for the band edges over many further k-points): 2.6 min on 16 vCPUs (Intel Xeon).", "Together these used 42 vCPU-minutes."]}}